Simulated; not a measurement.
{"formula": "Au5Zn2", "space_group": "C2/c", "property": "optical response and colour of a metal", "method": {"name": "r²SCAN", "program": "dft", "known_error": "In our tests on 21 metals, its reflectance near 633 nm missed the measured one by 4 percentage points in the median, but by 19 to 28 in copper, TiN and AuAl₂, and in an earlier test by 38 in VN."}, "notes": ["The spectrum is that of independent particles, without local fields or spin–orbit coupling. The free electrons' damping isn't calculated, but taken as 0.1 eV. The transitions between bands are smeared by 0.1 eV, and their lifetimes, which would smooth peaks and dips, are left out.", "A reflectance is a flat surface's at normal incidence, and the colour is that of its mirror reflection in daylight. They and ε are means over polarisations. The film is free-standing and has that mean ε, and the sunlight is AM1.5G. The sphere is far smaller than the wavelength, and a value for a range is a mean over photon energy.", "r²SCAN puts the filled d bands of Au too high, so any transitions from them begin too low, in a true metal by some tenths of an eV.", "The lowest plasmon is taken as the first energy at which ε₁ rises through zero with an ε₂ under 2, or under 5 if that zero is sharp."], "values": {"unscreened_plasma_energy_of_free_electrons_eV": 6.82, "least_unscreened_plasma_energy_over_polarisations_eV": 5.99, "polarisation_of_plasmon_and_onset": "in the direction in which the crystal conducts best", "lowest_plasmon_eV": null, "interband_onset_eV": null, "reflectance_percent": {"450 nm": 58, "550 nm": 81, "633 nm": 86, "650 nm": 86}, "permittivity_at_633_nm": {"ε1": -20, "ε2": 8.0}, "interband_ε2": {"0.5 eV": 107, "0.75 eV": 72, "1 eV": 50, "1.25 eV": 33, "1.5 eV": 19, "2 eV": 7.0, "3 eV": 6.8, "5 eV": 4.6}, "plasmonic_quality_−ε1/ε2_at_633_nm": 2.6, "colour_CIELAB": {"L*": 92, "a*": -3, "b*": 17, "C*": 17}, "sunlight_absorbed_by_an_opaque_piece_percent": 20, "daylight_through_a_10_nm_film_percent": 39, "width_of_hyperbolic_range_eV": 0.0, "absorption_of_a_small_sphere_in_water_um2_per_um3": {"400 to 700 nm": 26, "700 to 1350 nm": 1.6}, "mean_interband_ε2_from_800_to_2500_nm": 53}, "structure": {"cell": {"a": 12.861, "b": 4.922, "c": 7.365, "beta": 94.02}, "sites": [["Au", "4e", 0, 0.2343, 0.25], ["Au", "8f", 0.1229, 0.1751, 0.9486], ["Au", "8f", 0.2184, 0.3462, 0.3192], ["Zn", "8f", 0.0828, 0.3191, 0.5964]], "relaxed_in": "r²SCAN", "starting_structure": "a calculated one from the Alexandria database"}, "ground_state": {"method": "r²SCAN", "program": "dft", "energy_above_hull_meV_per_atom": 17, "magnetic_order": "none"}, "notes_on_the_results": {"notes": ["The free electrons' plasma energy is 6.82 eV (7.2 along b, 7.2 at 37° from a and 6.0 at 33° from c). The plasmon is given for light polarised in the direction in which the crystal conducts best. That polarisation's ε₁ first rises through zero at 5.61 eV, but with an ε₂ of 4.1 that is too damped to count as a plasmon. With such a loss a zero counts only if its width is under a fifth of its energy, and this one's width is 5.40 eV. That polarisation has no plasmon up to 22 eV.", "Up to 8 eV, the mean ε₂ of the transitions between bands has a local peak of 7.2 at 3.2 eV. For light polarised in the direction in which the crystal conducts best, the ε₂ of the transitions between bands is already over 1 at 0.3 eV, the lowest energy that is looked at, so no onset is given.", "At 633 nm, depending on the polarisation, the reflectance runs from 84 to 88%, a contrast of 4 points.", "The absorption of a small sphere of it in water has no strong, clear peak between 0.5 and 5 eV, but rises to 88 μm² per μm³ by 5 eV. The sphere's plasmon needs ε₁ near −3.5 and a small ε₂.", "From 5.62 eV to 6.04 eV, ε₁ is negative for one polarisation and positive for another. But to count as hyperbolic it has to be larger in size than ε₂ in both, and no such range is 0.05 eV wide. Within that stretch it comes nearest at 5.84 eV, where ε is −0.24 + 4.0i perpendicular to the bc plane and 0.24 + 4.0i along c."]}, "run_times": {"this_property": ["r²SCAN single point with independent-particle optics (14 atoms, 288 k-points, 70 empty bands, k·p interpolation between the k-points): 52 min on 16 vCPUs (Intel Xeon)."]}}